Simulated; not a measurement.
{"formula": "Cs2MnSnTe4", "space_group": "Fddd", "property": "magnetocrystalline anisotropy and orbital moments", "method": {"name": "r²SCAN with spin–orbit coupling, in the projected form, by second variation", "program": "dft", "known_error": "On insulators with first-row d³ or high-spin d⁵ ions in our tests, it missed the measured anisotropy by up to 0.35 meV per magnetic atom. On eight of those in the DFT code, second variation missed by up to 0.13 meV, which was half of that crystal's measured value, and gave the wrong sign for one with a tiny anisotropy. r²SCAN has no unique form for spins that can tilt. On 60 random magnets with small cells, in the DFT code but with older PAW data and coarser k-meshes, the spin–orbit part in its multicollinear form, which we trust less, differed from the projected form's by a median of 21%, and had the other sign for 6. In the projected form, second variation came within 10% of self-consistent runs for 56 of the 58 of those that had both."}, "notes": ["These values belong to the calculated collinear order, which may well not be the real one, and another order would have others.", "The anisotropy is for 0 K, and includes the dipolar energy. We haven't tested the orbital moments against measurements.", "The remaining notes are on the crystal's structure and ground state.", "Without a U, the gap in r²SCAN+rVV10 of a compound with moments on an open d shell can be several times too narrow.", "r²SCAN+rVV10 can choose the wrong magnetic order, or give one to a crystal that really has none."], "values": {"anisotropy_constant_MJ_per_m3": 0.019, "anisotropy_energy_meV_per_magnetic_atom": 0.038, "easy_axis": "[−0.02 0.07 1]", "hard_axis": "[1 0.02 0]", "direction_is_clear_of_the_known_error": false, "orbital_moments_μB": {"spins along [−0.02 0.07 1]": {"Mn": 0.032, "Te": -0.003}, "spins along [−0.08 1 −0.02]": {"Mn": 0.032, "Te": -0.003}}}, "structure": {"origin_choice": 2, "cell": {"a": 6.768, "b": 14.936, "c": 25.973}, "sites": [["Cs", "16g", 0.125, 0.125, 0.4403], ["Mn", "8a", 0.125, 0.125, 0.125], ["Sn", "8b", 0.125, 0.125, 0.625], ["Te", "32h", 0.1241, 0.2751, 0.9363]], "relaxed_in": "r²SCAN+rVV10", "starting_structure": "a measured one from the Crystallography Open Database"}, "ground_state": {"method": "r²SCAN+rVV10", "program": "dft", "energy_above_hull_meV_per_atom": 4, "magnetic_order": "antiferromagnetic"}, "notes_on_the_results": {"notes": ["In the calculated order, spins are opposed in all of the Mn–Mn pairs at 6.77 Å and in 1/4 at 7.68 Å. The real crystal's pattern can be another.", "Spin–orbit coupling is added to the collinear state by second variation. In r²SCAN the spin moments within atomic spheres are Mn ±4.38 μB. Without spin–orbit coupling, and on a rough k-mesh, the gap is about 1.2 eV.", "The easiest direction comes out as [−0.02 0.07 1]. Spins along [−0.08 1 −0.02] cost 0.038 meV per magnetic atom more, and along [1 0.02 0], the hardest, 0.642. The barrier between the first two is K = 0.0187 MJ/m³, to within about 0.0005 from the k-points and their smearing. K is less than semilocal functionals usually miss by in an insulator, so which direction is easier isn't settled. The order has less symmetry than the crystal, and this is for the domain whose spins are reversed by the shortest step along [110] and kept by that along [1 −1 0].", "In meV per magnetic atom, the energy along [−0.08 1 −0.02] less that along [−0.02 0.07 1] is made of +0.0360 from spin–orbit coupling in second variation and +0.0023 from the dipolar fields between the atoms (without a sample's shape). Half the change in each element's spin–orbit energy is Cs −0.0022, Mn +0.0271, Sn +0.0001, Te +0.0073. That splits what two elements cause together equally between them, and would add up to the first part if second order were exact.", "Orbital moments are means over a site's atoms, projected on orthogonalised (Löwdin) atomic orbitals, in second variation, and positive where parallel to the atom's spin.", "The dipolar part is summed over the spin density of the run without spin–orbit coupling. It leaves out each atom's field on itself, taking an atom to be all the points that lie nearest to it. With touching spheres as the atoms, it would be +0.0016 meV per magnetic atom, in place of +0.0023.", "In its projected form, r²SCAN sees the spin density only along the direction that is being tested, so a tilt of the spins away from that direction has no exchange field.", "The finest k-mesh has 96 points, with a smearing of 0.05 eV. The directions are compared by their free energies at that smearing. The PAW data and the cutoff, of 528 eV, are the defaults of the DFT code."]}, "run_times": {"this_property": ["r²SCAN single point (32 atoms, 12 k-points, spin-polarised): 68 s on 16 vCPUs (Intel Xeon).", "NumPy and SciPy, dipolar sum over the spin density: 27 s on 16 vCPUs (Intel Xeon).", "r²SCAN single point with force-theorem magnetic anisotropy, continued from the converged state, 2 runs (32 atoms, 12 k-points, spin-polarised): 5.1 min and 14 min (96-point k-mesh for the non-self-consistent bands) on 16 vCPUs (Intel Xeon).", "Together these used 5.6 vCPU-hours."]}}